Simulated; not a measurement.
{"formula": "SrF2", "space_group": "Pnma", "property": "orbital make-up of the electronic states", "method": {"name": "r²SCAN, with Löwdin's projections of the states", "program": "our DFT code", "known_error": "In our tests on 61 crystals, our DFT code and VASP agreed within 0.05 eV on a centre and 1 point on a share nine times in ten, but another choice of orbitals often changes a share by 10 to 60% of itself, and typically moves a centre by 0.1 eV, or by 0.3 for an early metal's d and 0.7 for a metal's p."}, "notes": ["Our DFT code projects the states on free atoms' orbitals, made orthogonal by Löwdin's method, and our own script averages over energy, so counts and shares are approximate.", "A shell's centre is the mean energy of the middle 80% of its filled states, over all its element's atoms, and its marks are the means around their 10% and 90% points. Its count includes its share of the bonds, so a formally empty shell has one too.", "What a shell has below the lowest energy that is counted, as in the 2s bands of N, O and F, is left out, so its count can be short.", "Energies are from the valence-band top, and states are counted down to −12 eV. A shell may have gaps between its marks, so its centre is a mean and needn't be a level. Weight in a distant band can pull a mark far out, and the centre too.", "The shares of the highest filled and the lowest empty state are means over any states that are degenerate with them. Those within 0.3 eV can differ, since a flatter band nearby can outweigh that state.", "The empty d shell of Sr is projected on for the shares, and not for the counts.", "The d shell of Sr is wide enough to take in part of the neighbours' states, so its weight in the filled states can be too high.", "The remaining notes are on the crystal's structure and ground state.", "A crystal with this formula and space group has been made, but this one began from another, predicted structure, and needn't have the same arrangement of atoms.", "The gap of a halide in r²SCAN is typically 25 to 35% too narrow, by our tests."], "caution": "Some of these results are doubtful; see the notes after them.", "values": {"filled_shells": {"F 2p": {"electrons_per_atom": 5.8, "centre_eV": -0.91, "lower_mark_eV": -1.8, "upper_mark_eV": -0.2}}, "shares_within_0.3_eV_of_the_valence_band_top_percent": {"F 2p": 98, "Sr 4d": 1, "the rest": 1}, "shares_within_0.3_eV_of_the_conduction_band_bottom_percent": {"Sr 4d": 5, "F 2p": 1, "the rest": 94}, "shares_of_the_highest_filled_state_percent": {"F 2p": 99, "the rest": 1}, "shares_of_the_lowest_empty_state_percent": {"Sr 4d": 4, "the rest": 96}}, "structure": {"cell": {"a": 6.282, "b": 3.779, "c": 7.42}, "sites": [["Sr", "4c", 0.2482, 0.25, 0.1144], ["F", "4c", 0.357, 0.25, 0.4286], ["F", "4c", 0.474, 0.25, 0.832]], "relaxed_in": "r²SCAN", "starting_structure": "a calculated one from the Materials Project"}, "ground_state": {"method": "r²SCAN", "program": "our DFT code", "energy_above_hull_meV_per_atom": 27, "magnetic_order": "none"}, "notes_on_the_results": {"notes": ["The rest of the states lies in shells that aren't named, such as most elements' outer s, or in no orbital, as between the atoms. At the conduction-band bottom it is so large that the named shells are a poor description. Most metals' empty p shells aren't projected on, so their neighbours' counts and shares take in part of that weight.", "The remaining notes are on the crystal's structure and ground state.", "The crystal lies 27 meV per atom above another structure of this formula, a measured one (COD 9009043) in space group Fm-3m."]}, "run_times": {"this_property": ["Our DFT code, r²SCAN single point with density of states, 2 runs (12 atoms, 112 k-points, 1,080-point k-mesh for the density of states): 14 to 15 s each on 16 vCPUs (AMD EPYC).", "Of these, the runs added for the analysis of the shells (methods run: r²SCAN) used 4.0 vCPU-minutes.", "Of these, the runs added for the analysis of the band edges (methods run: r²SCAN) used 3.7 vCPU-minutes.", "A calculation may also rest on runs that weren't added for it."]}}